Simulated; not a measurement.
{"formula": "W2MoMnB4", "space_group": "Pmm2", "property": "plasma frequency and Fermi velocity", "method": {"name": "r²SCAN", "program": "The DFT code and BoltzTraP2 26.3.1", "known_error": "In our tests on 28 metals, its plasma frequencies missed the measured ones by 13% in the median and were mostly too high, most of all in the magnets Fe and FeSn, at 1.7 and 2.6 times the measured."}, "notes": ["BoltzTraP2 interpolated the bands from 435 irreducible k-points. The sums over the Fermi surface are at 300 K, without spin–orbit coupling. The plasma frequency is Drude's, unscreened. All electrons are taken to have one mean free path λ, which isn't calculated. Correlations that make electrons heavier are left out.", "These are the figures of the magnetic order that is given, and can change much with that order.", "The remaining notes are on the crystal's structure and ground state.", "r²SCAN can give a metal moments that are too large, or that the real one lacks, and can choose the wrong order."], "structure": {"cell": {"a": 3.062, "b": 3.134, "c": 8.28}, "sites": [["W", "1a", 0, 0, 0], ["W", "1b", 0, 0.5, 0.4886], ["Mo", "1c", 0.5, 0, 0.702], ["Mn", "1d", 0.5, 0.5, 0.2097], ["B", "1a", 0, 0, 0.2774], ["B", "1b", 0, 0.5, 0.792], ["B", "1c", 0.5, 0, 0.4005], ["B", "1d", 0.5, 0.5, 0.9179]], "relaxed_in": "r²SCAN", "starting_structure": "a calculated one, made by putting other elements into a structure from the Materials Project or the Crystallography Open Database and relaxing it with the learned potential PET-OMat"}, "values": {"plasma_frequency_eV": 4.78, "rms_fermi_velocity_1e5_m_per_s": 5.44, "resistivity_times_mean_free_path_1e-16_ohm_m2": 12.5, "lowest_plasma_frequency_eV": 4.2, "highest_plasma_frequency_eV": 5.59, "resistivity_times_mean_free_path_along_best_axis_1e-16_ohm_m2": 8.67, "resistivity_times_mean_free_path_along_worst_axis_1e-16_ohm_m2": 16.4, "spin_polarisation_of_current_percent": -17}, "ground_state": {"method": "r²SCAN", "program": "dft", "energy_above_hull_meV_per_atom": 8, "magnetic_order": "ferromagnetic"}, "notes_on_the_results": {"notes": ["The plasma frequency is 5.59 eV along a, 4.42 along c and 4.20 along b, with a root mean square of 4.78.", "The resistivity times λ is 8.67 × 10⁻¹⁶ Ω m² along a, 15.8 along c and 16.4 along b, with a harmonic mean of 12.5.", "The mean plasma frequency is 3.07 eV for the majority spin and 3.66 eV for the minority spin, which add in squares. In these sums the two spins have 0.13 and 0.16 states per eV and atom, with root-mean-square velocities of 5.22 and 5.62 × 10⁵ m/s. With one relaxation time, the current's spin polarisation is 17%, in favour of the minority spin."]}, "run_times": {"this_property": ["r²SCAN single point with band energies, 3 runs (8 atoms, 1,024 k-points, spin-polarised): from 13 s (bands at 320 k-points) to 24 s (bands at 435 k-points) on 16 vCPUs (AMD EPYC), summing to 53 s.", "BoltzTraP2, band interpolation and Boltzmann transport, 2 runs (8 atoms, 9 bands): 16 s (435 irreducible k-points) and 18 s (168 irreducible k-points) on 4 vCPUs (Intel Xeon).", "Together these used 16 vCPU-minutes."]}}